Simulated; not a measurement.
{"formula": "Mn2Si", "space_group": "P-62m", "property": "optical response and colour of a metal", "method": {"name": "r²SCAN", "program": "dft", "known_error": "In our tests on 21 metals, its reflectance near 633 nm missed the measured one by 4 percentage points in the median, but by 19 to 28 in copper, TiN and AuAl₂, and in an earlier test by 38 in VN."}, "notes": ["The spectrum is that of independent particles, without local fields or spin–orbit coupling. The free electrons' damping isn't calculated, but taken as 0.1 eV. The transitions between bands are smeared by 0.1 eV, and their lifetimes, which would smooth peaks and dips, are left out.", "A reflectance is a flat surface's at normal incidence, and the colour is that of its mirror reflection in daylight. They and ε are means over polarisations. The film is free-standing and has that mean ε, and the sunlight is AM1.5G. The sphere is far smaller than the wavelength, and a value for a range is a mean over photon energy.", "These are the figures of the magnetic order that is given, and can change much with that order. The plasma energy and colour can be far off if the moments are false.", "The lowest plasmon is taken as the first energy at which ε₁ rises through zero with an ε₂ under 2, or under 5 if that zero is sharp. The strongest peak of energy loss can lie far higher. Over 8 eV ε₁ often grazes zero, so the plasmon can be many eV wide, and another zero could have counted. Its energy hasn't been tested against measurement.", "The remaining notes are on the crystal's structure and ground state.", "r²SCAN can give a metal moments that are too large, or that the real one lacks, and can choose the wrong order.", "r²SCAN's large moments on Mn made several metals' volumes over 5% too large in our tests."], "values": {"unscreened_plasma_energy_of_free_electrons_eV": 3.29, "least_unscreened_plasma_energy_over_polarisations_eV": 2.71, "polarisation_of_plasmon_and_onset": "along c", "lowest_plasmon_eV": 19.56, "interband_onset_eV": null, "reflectance_percent": {"450 nm": 49, "550 nm": 52, "633 nm": 55, "650 nm": 55}, "permittivity_at_633_nm": {"ε1": -0.19, "ε2": 21}, "interband_ε2": {"0.5 eV": 35, "0.75 eV": 32, "1 eV": 30, "1.25 eV": 34, "1.5 eV": 28, "2 eV": 20, "3 eV": 14, "5 eV": 7.1}, "plasmonic_quality_−ε1/ε2_at_633_nm": 0.01, "colour_CIELAB": {"L*": 77, "a*": 1, "b*": 3, "C*": 3}, "sunlight_absorbed_by_an_opaque_piece_percent": 44, "daylight_through_a_10_nm_film_percent": 24, "width_of_hyperbolic_range_eV": 0.0, "absorption_of_a_small_sphere_in_water_um2_per_um3": {"400 to 700 nm": 15, "700 to 1350 nm": 4.6}, "mean_interband_ε2_from_800_to_2500_nm": 32}, "structure": {"cell": {"a": 6.424, "c": 3.28}, "sites": [["Mn", "3f", 0.3987, 0, 0], ["Mn", "3g", 0.7395, 0, 0.5], ["Si", "1a", 0, 0, 0], ["Si", "2d", "1/3", "2/3", 0.5]], "relaxed_in": "r²SCAN", "starting_structure": "a calculated one from the Open Quantum Materials Database"}, "ground_state": {"method": "r²SCAN", "program": "dft", "energy_above_hull_meV_per_atom": 29, "magnetic_order": "ferromagnetic"}, "notes_on_the_results": {"notes": ["The free electrons' plasma energy is 3.29 eV (2.7 across c and 4.2 along c). The plasmon is given for light polarised along c, where the crystal conducts best. That polarisation's ε₁ first rises through zero at 0.90 eV, but with an ε₂ of 20 that is too damped to count as a plasmon. The lowest zero that is sharp, or has little loss, is the plasmon at 19.56 eV.", "Up to 8 eV, the mean ε₂ of the transitions between bands has a local peak of 9.4 at 5.8 eV. For light polarised along c, the ε₂ of the transitions between bands is already over 1 at 0.3 eV, the lowest energy that is looked at, so no onset is given. A clear window, in which it stays under 1 just above the plasmon, is looked for only where the plasmon lies under 5 eV.", "The absorption of a small sphere of it in water has no strong, clear peak between 0.5 and 5 eV, but rises to 47 μm² per μm³ by 5 eV. The sphere's plasmon needs ε₁ near −3.5 and a small ε₂.", "From 1.60 eV to 2.20 eV, ε₁ is negative for one polarisation and positive for another, and that is the widest of several such stretches. But to count as hyperbolic it has to be larger in size than ε₂ in both, and no such range is 0.05 eV wide. Within that stretch it comes nearest at 1.76 eV, where ε is 3.7 + 25i across c and −1.6 + 22i along c."]}, "run_times": {"this_property": ["r²SCAN single point with independent-particle optics (9 atoms, 960 k-points, 130 bands, k·p interpolation between the k-points, spin-polarised): 4.2 min on 4 vCPUs (Intel Xeon)."]}}